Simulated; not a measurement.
{"fragment": "H", "formula": "H", "covered_by": "acac*, 3 in the cell, or 1.9 a nm²", "abbreviations": {"acac": "acetylacetonate, C5H7O2"}, "face": "Ru(0001)", "about": "Part of a network of reactions for the thermal atomic layer deposition of Ru on itself. The slab was cut from the crystal at rev-vdW-DF2's lattice (a = 2.711, c = 4.276 Å), and is 6.4 Å thick, with its lowest 50% of atoms held. In rev-vdW-DF2's tests of this slab with Cl, CO and an adatom, a finer k-mesh than the energies' moved an energy of adsorption by up to 0.01 eV (0.5%), a wider cell (where the site was the same) by 0.01 eV (0.6%), and more held layers by 0.07 eV (3.3%), where the percentages are of those energies' mean size.", "method": "Plane-wave PAW DFT in our DFT code. rev-vdW-DF2 made the structures and vibrations, from starts that learned potentials proposed, and r²SCAN+rVV10, optB88-vdW and RPBE are single points on those structures. optB88-vdW is close kin to rev-vdW-DF2, so their agreement shows little. RPBE has no dispersion, so it binds large fragments too weakly, to the slab and to each other. A star marks what is adsorbed. Energies are electronic, with no zero-point energy unless they say so. PET-MAD ran with D3 dispersion. The slab is Ru100, with its lowest 50 atoms held, in a cell of 1.59 nm² by 25 Å, with a dipole correction. Its k-mesh is 2×2 shifted for structures and 3×3 shifted for energies, which are extrapolated from a Gaussian smearing of 0.2 eV. Each energy had a search for lower electronic states. rev-vdW-DF2's also tested for a magnet, and the other methods have spin only where it found one. In a bond or a structure the slab's atoms are marked (s) and the layer's (l), and z is from the slab's highest atom under the layer alone. Atoms count as bonded within 1.22 times the sum of their covalent radii plus 0.1 Å, and hollows of different stacking aren't told apart. Wavenumbers are with the slab held still, so by the reduced mass the stretch of a bond to one of its atoms is too low, by up to about half where that atom is much the lighter. The layer is held still too, so the stretch of a heavy atom's bond to one of its light atoms can be several times too low. The layer's copies are spectators, and whatever the equation names is added to them. Every structure has that same count, which stay whole on the slab but are arranged anew, and its energy is taken against the layer alone, as its own search arranged it, which needn't be the lowest way. What is added can squeeze the spectators into the rest of a small cell, which can cost more than on a wide face at this coverage. Only a metal atom that is added, bare or in a complex, may bond to spectators, and not if one of its ligands is their like. Any other bond to one counts as another species, and so as another step. Whether such a layer would form, or last at a process's temperature, isn't tested here.", "the_layer_alone_in_rev-vdW-DF2": {"copies_by_their_bonds": {"C to 1 Ru (×2); C to 2 Ru; O to 2 Ru (×2)": 3}}, "known_errors": ["Against 9 binding energies of H, O and small molecules on Ru, Rh and Ir, derived from measurements, the mean absolute error was 0.33 eV (29% of the mean size) in rev-vdW-DF2, 0.49 (43%) in r²SCAN+rVV10, 0.33 (29%) in optB88-vdW and 0.29 (25%) in RPBE. In rev-vdW-DF2, all of them were too strong. RPBE's error is mostly that of NH₃ and two alkanes, which it binds too weakly or not at all. In rev-vdW-DF2, 7 differences between them of over 0.2 eV (0.61 on average) were 25% off, and 100% had the right sign. So rev-vdW-DF2 missed our pass mark (0.2 eV and 25%, with differences under 50% off and 85% right in sign). Trends between faces are barely tested. No measured case had a halogen, a precursor or a large ligand, or was on Mo or a compound.", "That check is of clean faces. Among spectators only two values were checked, water's binding among O on Ru and CO's barrier to burning among O on Rh (with 0.44 of a layer, against the measured 0.5), and the mean absolute error was 0.18 eV (20% of the mean size) in rev-vdW-DF2, 0.33 (37%) in r²SCAN+rVV10, 0.18 (21%) in optB88-vdW and 0.27 (30%) in RPBE. These are too few for a pass.", "A lower arrangement may exist. A fragment that is no step's reactant has seldom had such a start.", "Of 161 random states and tops on covered faces, a search twice as long from another seed found one lower by over 0.1 eV for 29 (18%), by 1.12 eV at most, and only a higher one for 25. It found one for 1 of the 2 that had none.", "In 14 random cases with no spin in the narrower cells, VASP's r²SCAN+rVV10 gave the saddles' heights over their two ends within 0.008 eV of this program's on average (1.0% of their mean size), and 0.04 eV at worst."], "search": "The learned potential PET-MAD relaxed 56 starts, and then 32 changes to the lowest. Another learned potential relaxed the lowest again. DFT relaxed 4 of the proposed structures.", "reaction": "0.5 H2(g) → H*", "its_energy_eV": {"covered": {"rev-vdW-DF2": -0.58, "r²SCAN+rVV10": -0.66, "optB88-vdW": -0.53, "RPBE": -0.35, "range": "0.31 eV, 58% of their mean size (0.13 eV without RPBE)", "signs": "agree"}, "clean": {"rev-vdW-DF2": -0.62, "r²SCAN+rVV10": -0.73, "optB88-vdW": -0.56, "RPBE": -0.47}}, "rise_from_the_clean_face_eV": {"rev-vdW-DF2": 0.04, "r²SCAN+rVV10": 0.06, "optB88-vdW": 0.03, "RPBE": 0.12, "range": "0.09 eV, of values near zero (0.03 eV without RPBE)", "signs": "too near zero to tell"}, "in_rev-vdW-DF2": {"bonded": "H to 3 Ru", "bonded_on_the_clean_face": "H to 3 Ru", "bonds_to_the_slab_Å": {"H1–Ru(s)": [1.9, 1.91, 1.92]}, "bader_charge_e": -0.27, "work_function_eV": {"the_layer_alone": 4.08, "with_it": 4.1}, "wavenumbers_cm-1": "762 787 1115", "to_the_nearest_spectators_Å": ["H1–H(l) 2.61", "H1–H(l) 2.67", "H1–O(l) 3.66"], "structure_Å": "H1 0.00 0.00 0.99; Ru(s) 1.37 0.75 -0.11; Ru(s) -0.06 -1.55 -0.11; Ru(s) -1.34 0.82 -0.11; H(l) -2.04 0.02 2.62; H(l) 1.16 1.74 2.64; O(l) 2.22 -2.84 1.62"}, "notes": ["Some of the clean face's values are from a cell of another width."], "run_times": ["a search for a fragment's layers with the learned potential PET-MAD (226 atoms): 8,138 s on 16 vCPUs (AMD EPYC).", "anneals by molecular dynamics, and relaxations with a learned potential, and not DFT (142 atoms): 126 s on one shared H100.", "relaxations with a learned potential, and not DFT, 2 runs (142 to 143 atoms): 2 s each on one shared H100.", "rev-vdW-DF2 relaxation of a slab in our DFT code, 8 runs (142 to 143 atoms): 191 to 580 s each on 16 vCPUs (AMD EPYC, Intel Xeon).", "rev-vdW-DF2 single point on a slab in our DFT code, with a search for lower electronic states, 4 runs (142 to 143 atoms): 81 to 1,319 s each on 16 vCPUs (AMD EPYC, Intel Xeon).", "a search for a fragment's poses with the learned potential PET-MAD (101 atoms): 45 s on 16 vCPUs (AMD EPYC).", "a search for a fragment's poses among spectators with the learned potential PET-MAD (143 atoms): 344 s on 16 vCPUs (AMD EPYC).", "r²SCAN+rVV10 single point on a slab in our DFT code, with a search for lower electronic states, 2 runs (142 to 143 atoms): 389 to 417 s each on 16 vCPUs (AMD EPYC).", "optB88-vdW single point on a slab in our DFT code, with a search for lower electronic states, 2 runs (142 to 143 atoms): 172 to 183 s each on 16 vCPUs (AMD EPYC).", "RPBE single point on a slab in our DFT code, with a search for lower electronic states, 2 runs (142 to 143 atoms): 133 to 214 s each on 16 vCPUs (AMD EPYC, Intel Xeon).", "rev-vdW-DF2 force constants of an adsorbate by finite differences in our DFT code (143 atoms): 213 s on 16 vCPUs (AMD EPYC)."]}